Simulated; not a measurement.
{"formula": "Hf3SiO8", "space_group": "P-43m", "property": "orbital make-up of the electronic states", "method": {"name": "r²SCAN, with Löwdin's projections of the states", "program": "our DFT code", "known_error": "In our tests on 61 crystals, our DFT code and VASP agreed within 0.05 eV on a centre and 1 point on a share nine times in ten, but another choice of orbitals often changes a share by 10 to 60% of itself, and typically moves a centre by 0.1 eV, or by 0.3 for an early metal's d and 0.7 for a metal's p."}, "notes": ["Our DFT code projects the states on free atoms' orbitals, made orthogonal by Löwdin's method, and our own script averages over energy, so counts and shares are approximate.", "A shell's centre is the mean energy of the middle 80% of its filled states, over all its element's atoms, and its marks are the means around their 10% and 90% points. Its count includes its share of the bonds, so a formally empty shell has one too.", "What a shell has below the lowest energy that is counted, as in the 2s bands of N, O and F, is left out, so its count can be short.", "Energies are from the valence-band top, and states are counted down to −12 eV. A shell may have gaps between its marks, so its centre is a mean and needn't be a level. Weight in a distant band can pull a mark far out, and the centre too.", "The shares of the highest filled and the lowest empty state are means over any states that are degenerate with them. Those within 0.3 eV can differ, since a flatter band nearby can outweigh that state.", "The rest of the states lies in shells that aren't named, such as most elements' outer s, or in no orbital, as between the atoms. Most metals' empty p shells aren't projected on, so their neighbours' counts and shares take in part of that weight.", "These states are calculated without spin–orbit coupling, which would split Hf 5d.", "The remaining notes are on the crystal's structure and ground state.", "The gap in r²SCAN is typically 20 to 30% too narrow, by our tests."], "values": {"filled_shells": {"Hf 5d": {"electrons_per_atom": 1.7, "centre_eV": -3.53, "lower_mark_eV": -5.5, "upper_mark_eV": -1.4}, "Si 3p": {"electrons_per_atom": 0.8, "centre_eV": -4.73, "lower_mark_eV": -5.6, "upper_mark_eV": -2.6}, "O 2p": {"electrons_per_atom": 5.0, "centre_eV": -2.73, "lower_mark_eV": -5.3, "upper_mark_eV": -0.6}}, "shares_within_0.3_eV_of_the_valence_band_top_percent": {"O 2p": 97, "Hf 5d": 2, "the rest": 1}, "shares_within_0.3_eV_of_the_conduction_band_bottom_percent": {"Hf 5d": 80, "O 2p": 15, "Si 3p": 1, "the rest": 4}, "shares_of_the_highest_filled_state_percent": {"O 2p": 98, "the rest": 1}, "shares_of_the_lowest_empty_state_percent": {"Hf 5d": 79, "O 2p": 15, "the rest": 6}}, "structure": {"cell": {"a": 4.998}, "sites": [["Hf", "3c", 0, 0.5, 0.5], ["Si", "1a", 0, 0, 0], ["O", "4e", 0.193, 0.193, 0.193], ["O", "4e", 0.6957, 0.6957, 0.6957]], "relaxed_in": "r²SCAN", "starting_structure": "a calculated one from the Alexandria database"}, "ground_state": {"method": "r²SCAN", "program": "our DFT code", "energy_above_hull_meV_per_atom": 69, "magnetic_order": "none"}, "run_times": {"this_property": ["Our DFT code, r²SCAN single point with density of states (12 atoms, 5×5×5 k-mesh, 11×11×11 k-mesh for the density of states): 8 s on 16 vCPUs (AMD EPYC)."]}}